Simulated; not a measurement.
{"formula": "CsBr", "space_group": "Pm-3m", "property": "sound speeds, the Debye temperature, and rough estimates of the thermal conductivity", "method": {"name": "Christoffel's equation for sound, starting from the crystal as relaxed in LDA", "program": "dft", "run_in": "LDA", "by_quantity": ["Debye temperature, longitudinal speed of sound, transverse speed of sound: LDA, from the elastic constants"], "in_general": "The elastic constants, from strained cells in the ground state's own method, give the speeds and the Debye temperature. Cahill's model gives the conductivity of a glass, and Slack's formula a rough one for the crystal, with no scattering calculated and the anharmonicity guessed from Poisson's ratio. In our test on 51 measured crystals, with r²SCAN's elastic constants, Slack's was typically off by a factor of 2.6, either way. The ground state's own program gives the stresses. Our own scripts fit the elastic constants to them, and apply the published formulas."}, "structure": {"cell": {"a": 4.14}, "sites": [["Cs", "1a", 0, 0, 0], ["Br", "1b", 0.5, 0.5, 0.5]], "relaxed_in": "LDA", "starting_structure": "a measured one from the Crystallography Open Database"}, "values": {"longitudinal_sound_speed_of_a_polycrystal_in_km/s": 2.74, "shear_sound_speed_of_a_polycrystal_in_km/s": 1.57, "Debye_mean_of_the_sound_speeds_in_km/s": 1.74, "highest_sound_speed_in_any_direction_in_km/s": 2.76, "lowest_sound_speed_in_any_direction_in_km/s": 1.53, "acoustic_impedance_of_a_polycrystal_in_MRayl": 13.7, "Debye_temperature_from_the_elastic_constants_in_K": 158, "least_lattice_thermal_conductivity_at_300_K_by_Cahill's_model_in_W/(m_K)": 0.3, "lattice_thermal_conductivity_at_300_K_by_Slack's_formula_in_W/(m_K)": 3.9}, "notes_on_the_results": {"notes": ["Sound, from the elastic constants by the DFT code's LDA: in a polycrystal 2.74 km/s lengthwise and 1.57 in shear, from a bulk modulus of 21.2 GPa, a shear modulus of 12.2 GPa and a density of 4.98 g/cm³. Its acoustic impedance is 13.7 MRayl.", "The three waves' speeds in km/s are 2.72, 1.59 and 1.59 along a. Over all directions they range from 1.53 to 2.76.", "Debye temperature: 158 K, from a mean speed of 1.74 km/s, which is over the single crystal's directions and weights the slowest waves most.", "Cahill's model gives 0.30 W/(m K) at 300 K for the conductivity that its lattice would have as a glass, which is roughly the least that it could have.", "Slack's formula gives 3.9 W/(m K) at 300 K, for 2 atoms in the primitive cell and a Grüneisen parameter of 1.54, which is only guessed from Poisson's ratio, 0.26. No scattering of phonons was calculated."]}, "run_times": {"this_calculation": ["LDA relaxation in a fixed cell for the elastic constants, 2 runs (2 atoms, 256 k-points, 1 step): 1 s each on 4 vCPUs (Intel Xeon)."]}}